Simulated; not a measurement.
{"formula": "Hf2GaSb3", "space_group": "P-4m2", "property": "surface energy and work function", "of": {"face": "(1 0 0)", "termination": "half a plane of HfSb2, with HfGaSb at 1.95 Å beneath it as cut"}, "method": {"name": "r²SCAN on a slab", "program": "dft", "known_error": "In our r²SCAN tests, work functions were 0.2 eV too low on average and up to 0.7 (37 faces of 16 crystals), and five elements' mean surface energies within 21% of measurement; compounds' are untested."}, "notes": ["The surface stress is rough: in our test on one face of a metal, it went from 0.8 to 1.9 N/m with the mesh and the thickness.", "The cut leaves half of one plane on each side, and a face that ends in a whole plane can have very different values.", "The cut breaks 14.7 Hf–Sb (2.97 to 2.99 Å), 5.9 Ga–Sb (2.76 Å) and 2.9 Hf–Ga (2.99 Å) bonds per nm², for the two new faces together.", "The slab is bare and stoichiometric. A learned potential (PET-OMat) chose its cut and starting positions, from which r²SCAN relaxed it. A reconstruction may have been missed, and no other thickness was tried.", "The values leave out spin–orbit coupling."], "structure": {"cell": {"a": 3.908, "c": 8.686}, "sites": [["Hf", "2g", 0, 0.5, 0.2605], ["Ga", "1a", 0, 0, 0], ["Sb", "1b", 0.5, 0.5, 0], ["Sb", "2g", 0, 0.5, 0.6151]], "relaxed_in": "r²SCAN", "starting_structure": "a calculated one from the Materials Project", "slab": {"atoms": 48, "thickness_A": 15.6, "surface_cell": {"a": 3.91, "b": 17.37, "gamma": 90.0}}}, "values": {"surface_energy_J_per_m2": 1.2, "work_function_eV": 4.37, "tensile_surface_stress_averaged_over_directions_N_per_m": 1.1, "outer_atoms_move_out_from_slab_middle_A": {"Sb": {"least": -0.01, "greatest": 0.17}, "Hf": -0.28}}, "ground_state": {"method": "r²SCAN", "program": "dft", "energy_above_hull_meV_per_atom": 0, "magnetic_order": "none"}, "notes_on_the_results": {"notes": ["Another cut of this face gives 1.27 J/m², as the mean of its two sides.", "Another cut of this face gives 1.25 J/m²."]}, "run_times": {"this_property": ["The learned potential PET-OMat, first guess at the structure, which DFT may not use (6 atoms): 6 s on 4 vCPUs (AMD EPYC).", "The learned potential PET-OMat, screening and relaxations of candidate slabs, 3 runs (at most 112 atoms): from 33 s (1 face) to 2.1 min (12 faces) on 16 vCPUs, summing to 3.2 min.", "r²SCAN relaxation in a fixed cell, 6 runs (cell with vacuum): from 18 s (12 atoms, 100 k-points, 5 steps) to 3.1 min (48 atoms, 25 k-points, 7 steps) on 16 vCPUs (AMD EPYC), summing to 11 min.", "r²SCAN single point, 4 runs: from 26 s (6 atoms, 1,568 k-points) to 84 s (6 atoms, 1,596 k-points) on 4 vCPUs (AMD EPYC), summing to 3.8 min.", "r²SCAN single point, 8 runs: from 29 s (12 atoms, 833 k-points) to 2.6 min (48 atoms, 56 k-points, cell with vacuum) on 16 vCPUs (AMD EPYC), summing to 11 min.", "Together these used 6.8 vCPU-hours.", "These runs were for 6 cuts of its faces together."]}}